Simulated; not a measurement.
{"formula": "Cu3ZnW4O16", "space_group": "P1", "property": "altermagnetism and spin splitting", "method": {"name": "r²SCAN+U (U = 3 eV on Cu and 3 eV on W)", "program": "dft", "known_error": "Its classing of a given order agreed with a second analysis for all 137 antiferromagnets in our tests, so it is as sure as the calculated order and structure."}, "notes": ["The values leave out spin–orbit coupling.", "The remaining notes are on the crystal's structure and ground state.", "In our tests on ten oxides and oxychlorides of divalent Cu, the gap in r²SCAN with a U missed measured ones by 0.4 eV on average, and was from 1.0 too narrow to 0.4 too wide.", "r²SCAN+U can choose the wrong magnetic order, or give one to a crystal that really has none."], "values": {"is_altermagnet": false, "largest_spin_moment_within_a_sphere_μB": 0.74}, "structure": {"cell": {"a": 4.7, "b": 4.884, "c": 11.662, "alpha": 88.5, "beta": 84.22, "gamma": 87.77}, "sites": [["Cu", "1a", 0, 0, 0], ["Cu", "1a", 0.0012, 0.4896, 0.84], ["Cu", "1a", 0.9882, 0.9948, 0.502], ["Zn", "1a", 0.9839, 0.4809, 0.3288], ["W", "1a", 0.4724, 0.4957, 0.5825], ["W", "1a", 0.4941, 0.5072, 0.0833], ["W", "1a", 0.5116, 0.9893, 0.7577], ["W", "1a", 0.5099, -0.0034, 0.2603], ["O", "1a", 0.2332, 0.1484, 0.8614], ["O", "1a", 0.2328, 0.1461, 0.3631], ["O", "1a", 0.2361, 0.6627, 0.4905], ["O", "1a", 0.2553, 0.6747, 0.9939], ["O", "1a", 0.2741, 0.1879, 0.6252], ["O", "1a", 0.2774, 0.6733, 0.7288], ["O", "1a", 0.2881, 0.6852, 0.2281], ["O", "1a", 0.2928, 0.2, 0.1264], ["O", "1a", 0.7086, 0.2973, 0.718], ["O", "1a", 0.7043, 0.8122, 0.6119], ["O", "1a", 0.7213, 0.3093, 0.2219], ["O", "1a", 0.7236, 0.8201, 0.1134], ["O", "1a", 0.7447, 0.828, 0.3507], ["O", "1a", 0.7482, 0.8168, 0.8474], ["O", "1a", 0.7532, 0.3355, 0.4835], ["O", "1a", 0.7693, 0.3431, 0.9816]], "relaxed_in": "r²SCAN+U (U = 3 eV on Cu and 3 eV on W)", "starting_structure": "a calculated one from the Materials Project"}, "ground_state": {"method": "r²SCAN+U", "program": "dft", "energy_above_hull_meV_per_atom": 3, "magnetic_order": "antiferromagnetic"}, "notes_on_the_results": {"notes": ["In the calculated order, spins are parallel out to 2.99 Å, and opposed in all of the Cu1–Cu2 pairs at 3.15 Å. An element's sites are numbered as they come in the structure. The real crystal's pattern can be another.", "It isn't an altermagnet, since a translation takes one spin's atoms to the other's, which makes the two spins' bands the same at every k-point. None of the orders that were searched is one."]}}